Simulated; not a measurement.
{"material": "amorphous SiO₂/largely crystalline HfO₂ with an oxide layer of 50% B and 50% Dy", "family": "dipole layers between amorphous silica and largely crystalline hafnia", "design": {"dopant": "B", "codopant": "Dy", "share": 50}, "added_cations_1e14_per_cm2": {"B": 3.63, "Dy": 3.63}, "method": "Learned potentials made this structure. NEP89 quenched the two films, and PET-MAD relaxed them, and then, with every mass set to 25 u, melted the middle of the stack at 5000 K, held it at 3200 K for 4.5 ps, cooled it to 1400 K in 9 ps and then to 100 K, and relaxed it. r²SCAN in our DFT code at 500 eV (PAW, Γ point, dipole correction) then relaxed it for up to 12 steps, towards 0.12 eV/Å. Atoms tagged 0 stayed where the potentials put them, and those tagged 2 moved as one body. The undoped stacks' and crystalline oxides' values were calculated beforehand in our DFT code, with the same PAW files. A threshold shift is the vacuum step of a blank, which is the same stack with a layer of HfO₂, less this stack's. The learned potential is poor for open 4f shells, so it melted Y in place of Dy, and only the DFT relaxation tells the two apart. There Dy is trivalent, with its 4f electrons held in the core, so their levels are left out of the gap.", "check_against_measurements": "This method missed its check: for six elements, differences between mean shifts were 0.32 V off, where 0.25 was allowed and predicting no change gives 0.44. That supports a large change's direction, and not its size. The other quantities are unchecked. No measured shift was compared for B. Measured with Dy alone, in other stacks: about −0.25 V from a 1 nm cap, of which an unknown share reached the interface (Van Elshocht et al., Journal of Vacuum Science and Technology B 27, 209, 2009).", "limits": "There is no silicon channel, gate metal or fixed charge, and the layer was put at the interface by hand. The potentials have no explicit long-range electrostatics. PET-MAD's energies favour large dipoles more than r²SCAN's do, so it probably exaggerates differences between layers. The slab's free faces can set its gap. The melt's height is fixed by an assumed volume for each oxide, which the added thickness mostly repeats.", "note": "This is one small glass. Its step scatters from glass to glass by 0.6 to 1.2 V, depending on the layer, so only the mean of many is a prediction. A state's shares are as our DFT code divides it among the atoms, and another division would give other shares.", "caution": "Some of these results are doubtful; see the notes after them.", "zero_of_the_shifts": "The blank only adds HfO₂ to HfO₂, which should shift nothing, yet its vacuum step lies 0.26 ± 0.05 V from that of the stack with no layer, for an unknown cause. So the zero of these shifts is unsure by about that much, and those from the blank were mostly more negative than the measured ones.", "threshold_shift_of_all_cells_V": {"mean": -0.361, "standard_error": 0.077, "cells": 128, "mean_from_the_stack_with_no_layer": -0.097}, "r2SCAN": {"vacuum_step_hafnia_less_silica_eV": -1.778, "slab_gap_eV": 3.959, "highest_filled_state_shares": {"O": 0.95, "Si": 0.03, "Hf": 0.0, "B": 0.0, "Dy": 0.01}, "lowest_empty_state_shares": {"O": 0.39, "Si": 0.0, "Hf": 0.61, "B": 0.0, "Dy": 0.0}, "threshold_shift_V": 0.259, "largest_force_left_eV_per_angstrom": 0.108, "dopants": {"B": {"effective_coordination_number": 2.96, "oxygen_bond_angstrom": 1.366, "share_of_its_oxygens_on_Si": 0.27, "share_of_its_oxygens_on_Hf": 0.55}, "Dy": {"effective_coordination_number": 5.44, "oxygen_bond_angstrom": 2.279, "share_of_its_oxygens_on_Si": 0.55, "share_of_its_oxygens_on_Hf": 0.4}}, "Si_O_Si_bridges": 42, "oxygens_on_one_Si": 12, "O_O_bonds": 0}, "structure_from_the_learned_potentials": {"cell_angstrom": [10.5, 10.5, 29.0], "elements": "O Si O Si O O O Si O O Si Si O O Si Si O Si O Si O O O O O O Si O O Si Si O Si O O O O O O O O O Si O Si Si Si Si O O O O O O O O Si Si O O O O Si Si O O Si O O O O Si O O Hf O Hf O O O O O O O Hf Hf O Hf O O O O O O O O O O O Hf O Hf O O O Hf Hf O Hf O Hf O O O O Hf O O O O O Hf Hf Hf O Hf O Hf O O O O O Hf Hf O Hf Hf Hf O Hf O Hf O B O O O O Dy O Dy O O B O B Dy Dy O O B O O", "tags": "10011010111001110001011000111001110010000001100101111000100010110011111012112111111111122212211122222221211122212221212122211111222121122221112211111111111111111111", "positions_angstrom": [[7.578, 0.266, 10.426], [8.084, 5.656, 6.611], [2.458, 1.23, 7.808], [8.711, 5.493, 14.5], [1.794, 7.164, 10.743], [4.621, 7.228, 5.516], [2.472, 3.035, 9.849], [8.967, 0.831, 7.196], [3.786, 7.125, 12.513], [6.731, 8.411, 10.762], [2.861, 3.34, 11.365], [7.81, 8.662, 6.813], [7.625, 8.585, 8.446], [8.556, 6.655, 10.819], [3.104, 6.371, 11.248], [6.876, 9.54, 9.607], [8.011, 5.58, 8.24], [2.859, 3.557, 5.778], [8.404, 7.239, 6.284], [8.288, 8.172, 11.29], [5.014, 1.647, 7.254], [4.289, 9.985, 14.281], [8.752, 4.549, 13.148], [6.356, 9.006, 6.181], [0.539, 3.223, 7.976], [4.599, 8.04, 7.98], [5.794, 2.275, 11.329], [9.135, 4.346, 10.367], [4.762, 7.76, 15.041], [5.016, 5.669, 5.93], [3.93, 6.607, 8.406], [9.626, 2.326, 11.964], [1.232, 7.396, 9.225], [4.123, 6.25, 9.986], [9.648, 1.973, 6.247], [4.716, 5.544, 7.508], [0.694, 0.642, 10.62], [10.43, 6.488, 8.964], [6.643, 5.344, 5.846], [5.637, 10.237, 8.769], [2.336, 6.854, 8.164], [2.965, 3.714, 7.39], [6.07, 1.26, 8.401], [7.164, 3.041, 11.762], [4.024, 6.629, 14.03], [10.417, 3.417, 6.457], [4.815, 8.59, 6.45], [5.286, 0.768, 13.995], [9.85, 0.458, 8.49], [9.476, 9.066, 10.528], [0.27, 0.419, 13.176], [1.841, 2.439, 12.251], [2.638, 4.891, 11.754], [3.967, 4.629, 5.183], [7.546, 1.38, 7.754], [0.984, 8.976, 9.055], [0.563, 1.461, 12.01], [3.644, 0.997, 6.665], [3.87, 9.921, 6.235], [9.304, 4.615, 6.226], [4.409, 3.046, 11.716], [1.226, 3.705, 5.475], [9.035, 5.785, 9.536], [8.679, 3.677, 11.784], [8.76, 9.914, 6.408], [3.258, 1.998, 5.419], [10.443, 10.044, 9.672], [2.697, 6.075, 14.734], [5.757, 2.174, 9.721], [1.769, 4.226, 16.439], [5.74, 0.974, 12.39], [2.073, 2.758, 8.342], [8.435, 5.252, 19.204], [3.236, 9.098, 21.995], [8.875, 3.889, 17.622], [5.079, 5.426, 14.235], [1.484, 7.984, 22.28], [1.449, 7.862, 20.13], [1.416, 0.047, 19.748], [3.437, 10.064, 18.382], [5.734, 0.058, 18.545], [8.443, 7.773, 20.03], [4.985, 2.242, 20.099], [3.226, 2.448, 18.134], [3.112, 1.187, 19.691], [3.1, 6.599, 19.671], [2.537, 7.348, 17.897], [10.234, 0.071, 23.383], [8.483, 4.168, 23.809], [4.982, 4.168, 23.817], [3.371, 4.904, 18.641], [8.486, 1.363, 23.758], [1.486, 9.422, 23.807], [4.93, 7.556, 20.076], [8.543, 2.421, 20.233], [5.203, 4.556, 16.631], [10.233, 9.098, 21.994], [8.483, 9.42, 23.809], [4.984, 6.611, 23.76], [3.235, 5.318, 23.385], [10.231, 1.321, 21.798], [3.236, 0.068, 23.386], [1.481, 6.612, 23.752], [10.333, 2.624, 18.355], [1.48, 1.364, 23.756], [10.15, 1.131, 19.648], [10.14, 6.372, 19.595], [1.345, 5.299, 20.02], [6.734, 0.069, 23.385], [3.236, 3.848, 21.994], [8.482, 2.733, 22.283], [0.023, 5.196, 17.877], [6.73, 3.849, 21.996], [3.236, 1.322, 21.803], [4.984, 9.419, 23.812], [1.577, 3.9, 18.585], [6.729, 6.572, 21.803], [7.725, 9.636, 16.512], [6.732, 9.1, 21.993], [1.576, 2.519, 20.172], [10.234, 6.571, 21.799], [8.483, 7.984, 22.283], [6.732, 5.317, 23.387], [1.468, 9.069, 18.243], [5.7, 4.908, 19.682], [6.337, 6.135, 15.9], [8.35, 10.473, 19.554], [8.592, 9.023, 18.169], [1.487, 4.17, 23.809], [3.235, 6.572, 21.802], [4.987, 1.362, 23.762], [10.199, 10.325, 17.894], [8.485, 6.61, 23.753], [4.994, 3.657, 18.406], [6.719, 6.542, 19.614], [10.235, 3.846, 21.994], [4.984, 7.981, 22.284], [1.486, 2.733, 22.282], [10.235, 5.318, 23.382], [6.872, 7.124, 17.644], [6.882, 1.402, 19.642], [10.206, 7.768, 18.059], [4.983, 2.731, 22.286], [6.732, 1.323, 21.802], [4.597, 9.128, 15.309], [10.138, 6.069, 14.836], [4.862, 9.529, 16.568], [8.001, 4.786, 15.937], [8.382, 8.735, 12.772], [0.512, 0.406, 15.361], [1.371, 9.068, 16.203], [8.252, 0.316, 12.636], [8.899, 0.513, 14.962], [10.096, 3.193, 15.957], [7.785, 10.435, 15.429], [4.79, 2.108, 14.647], [0.938, 3.231, 15.834], [3.648, 3.839, 15.149], [1.134, 6.615, 16.182], [6.713, 0.161, 14.544], [6.992, 2.802, 18.128], [4.716, 10.036, 17.826], [7.54, 6.615, 14.432], [1.706, 2.273, 15.218]]}, "structure_after_r2SCAN": {"cell_angstrom": [10.5, 10.5, 29.0], "elements": "O Si O Si O O O Si O O Si Si O O Si Si O Si O Si O O O O O O Si O O Si Si O Si O O O O O O O O O Si O Si Si Si Si O O O O O O O O Si Si O O O O Si Si O O Si O O O O Si O O Hf O Hf O O O O O O O Hf Hf O Hf O O O O O O O O O O O Hf O Hf O O O Hf Hf O Hf O Hf O O O O Hf O O O O O Hf Hf Hf O Hf O Hf O O O O O Hf Hf O Hf Hf Hf O Hf O Hf O B O O O O Dy O Dy O O B O B Dy Dy O O B O O", "tags": "10011010111001110001011000111001110010000001100101111000100010110011111012112111111111122212211122222221211122212221212122211111222121122221112211111111111111111111", "positions_angstrom": [[7.558, 0.299, 10.378], [8.084, 5.656, 6.611], [2.458, 1.23, 7.808], [8.682, 5.472, 14.328], [1.778, 7.144, 10.727], [4.621, 7.228, 5.516], [2.495, 3.051, 9.837], [8.967, 0.831, 7.196], [3.806, 7.158, 12.41], [6.766, 8.425, 10.765], [2.915, 3.34, 11.34], [7.81, 8.662, 6.813], [7.625, 8.585, 8.446], [8.607, 6.679, 10.805], [3.095, 6.359, 11.201], [6.88, 9.544, 9.598], [8.011, 5.58, 8.24], [2.859, 3.557, 5.778], [8.404, 7.239, 6.284], [8.315, 8.178, 11.305], [5.014, 1.647, 7.254], [4.352, 9.784, 14.049], [8.79, 4.501, 13.023], [6.356, 9.006, 6.181], [0.539, 3.223, 7.976], [4.599, 8.04, 7.98], [5.81, 2.238, 11.282], [9.113, 4.33, 10.291], [4.75, 7.604, 14.941], [5.016, 5.669, 5.93], [3.93, 6.607, 8.406], [9.717, 2.318, 11.855], [1.229, 7.394, 9.213], [4.126, 6.207, 9.964], [9.648, 1.973, 6.247], [4.716, 5.544, 7.508], [0.809, 0.67, 10.533], [10.43, 6.488, 8.964], [6.643, 5.344, 5.846], [5.637, 10.237, 8.769], [2.336, 6.854, 8.164], [2.965, 3.714, 7.39], [6.07, 1.26, 8.401], [7.227, 2.906, 11.742], [4.017, 6.538, 13.871], [10.417, 3.417, 6.457], [4.815, 8.59, 6.45], [5.269, 0.631, 13.828], [9.85, 0.458, 8.49], [9.487, 9.169, 10.596], [0.269, 0.362, 13.039], [1.927, 2.406, 12.237], [2.656, 4.881, 11.746], [3.967, 4.629, 5.183], [7.546, 1.38, 7.754], [0.984, 8.976, 9.055], [0.638, 1.45, 11.938], [3.644, 0.997, 6.665], [3.87, 9.921, 6.235], [9.304, 4.615, 6.226], [4.466, 3.08, 11.709], [1.226, 3.705, 5.475], [9.037, 5.792, 9.519], [8.711, 3.614, 11.689], [8.76, 9.914, 6.408], [3.258, 1.998, 5.419], [10.473, 10.066, 9.665], [2.678, 5.971, 14.519], [5.745, 2.214, 9.68], [1.768, 4.099, 16.148], [5.666, 0.891, 12.238], [2.073, 2.758, 8.342], [8.451, 5.104, 18.931], [3.255, 8.931, 21.692], [8.884, 3.736, 17.351], [5.046, 5.31, 13.992], [1.503, 7.817, 21.978], [1.467, 7.685, 19.84], [1.429, -0.106, 19.468], [3.452, 9.864, 18.159], [5.731, -0.133, 18.383], [8.476, 7.622, 19.75], [5.003, 2.104, 19.808], [3.246, 2.259, 17.829], [3.135, 1.026, 19.401], [3.138, 6.41, 19.378], [2.597, 7.185, 17.636], [10.254, -0.096, 23.08], [8.502, 4.001, 23.506], [5.001, 4.001, 23.514], [3.39, 4.715, 18.353], [8.505, 1.195, 23.455], [1.505, 9.255, 23.504], [4.95, 7.394, 19.793], [8.576, 2.277, 19.916], [5.184, 4.388, 16.333], [10.253, 8.931, 21.691], [8.502, 9.253, 23.506], [5.003, 6.444, 23.457], [3.255, 5.151, 23.082], [10.25, 1.154, 21.496], [3.255, -0.1, 23.083], [1.5, 6.445, 23.449], [10.366, 2.44, 18.01], [1.499, 1.197, 23.453], [10.174, 0.975, 19.333], [10.172, 6.212, 19.313], [1.376, 5.128, 19.734], [6.753, -0.098, 23.083], [3.256, 3.681, 21.692], [8.502, 2.566, 21.98], [0.038, 5.034, 17.62], [6.749, 3.682, 21.693], [3.255, 1.154, 21.5], [5.004, 9.252, 23.51], [1.6, 3.739, 18.292], [6.748, 6.405, 21.501], [7.692, 9.515, 16.297], [6.751, 8.933, 21.69], [1.59, 2.355, 19.868], [10.253, 6.403, 21.496], [8.502, 7.816, 21.98], [6.752, 5.15, 23.084], [1.504, 8.898, 17.993], [5.723, 4.758, 19.329], [6.285, 6.011, 15.686], [8.375, 10.325, 19.255], [8.608, 8.846, 17.901], [1.506, 4.003, 23.506], [3.254, 6.404, 21.499], [5.007, 1.195, 23.459], [10.227, 10.157, 17.599], [8.504, 6.442, 23.45], [5.007, 3.47, 18.091], [6.744, 6.383, 19.335], [10.254, 3.679, 21.691], [5.003, 7.814, 21.982], [1.505, 2.565, 21.979], [10.254, 5.151, 23.08], [6.888, 7.029, 17.394], [6.906, 1.25, 19.357], [10.235, 7.602, 17.776], [5.002, 2.564, 21.983], [6.752, 1.156, 21.499], [4.622, 8.985, 15.123], [10.06, 6.144, 14.656], [4.901, 9.46, 16.343], [7.995, 4.73, 15.74], [8.395, 8.728, 12.789], [0.512, 0.233, 15.225], [1.434, 8.887, 15.962], [8.345, 0.322, 12.54], [8.912, 0.455, 14.85], [10.063, 3.165, 15.651], [7.782, 10.361, 15.257], [4.7, 1.915, 14.528], [0.905, 3.112, 15.57], [3.618, 3.706, 14.855], [1.139, 6.482, 15.964], [6.737, 0.156, 14.369], [7.001, 2.628, 17.823], [4.734, 9.861, 17.624], [7.454, 6.522, 14.209], [1.652, 2.096, 15.038]]}, "notes_on_the_results": {"known_limit": "Where our DFT code holds a lanthanide's 4f shell in the core, it uses pslibrary's PAW files with an added f projector. That projector was set by agreement with VASP, so a repeat in VASP isn't wholly independent. "}, "run_times": ["melt and quench of 2 cells with the learned potential PET-MAD, 64 runs (164 atoms): 2,063 to 5,415 s each on 4 vCPUs (AMD EPYC, Intel Xeon).", "r²SCAN relaxation in our DFT code, 128 runs (164 atoms): 121 to 945 s each on 16 vCPUs (AMD EPYC, Intel Xeon).", "HSE06 single point in our DFT code, 4 runs (164 atoms): 488 to 1,310 s each on 16 vCPUs (AMD EPYC, Intel Xeon)."]}